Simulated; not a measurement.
{"formula": "Ba3YTi2O9", "space_group": "P-3m1", "property": "magnetic moments under pressure", "method": {"name": "r²SCAN, from cells of slightly less and more volume with the shape and atoms relaxed, at 0 K", "program": "dft", "known_error": "In our tests of r²SCAN on three strongly magnetic metals, the net moment's fall with pressure was within 12% of the measured one in two of them, but three times too small in YFe₂, and in 29 crystals whose d ln m/d ln V was 1 or more, another meta-GGA found no magnetic order in half, and typically differed by a factor of two in the rest."}, "notes": ["The remaining notes are on the crystal's structure and ground state.", "r²SCAN can give a metal moments that are too large, or that the real one lacks, and can choose the wrong order."], "caution": "The crystal's structure or ground state is in some doubt; see the notes after the results.", "structure": {"cell": {"a": 5.834, "c": 7.204}, "sites": [["Ba", "1a", 0, 0, 0], ["Ba", "2d", "1/3", "2/3", 0.32], ["Y", "1b", 0, 0, 0.5], ["Ti", "2d", "1/3", "2/3", 0.828], ["O", "3e", 0.5, 0, 0], ["O", "6i", 0.1767, 0.8233, 0.6842]], "relaxed_in": "r²SCAN", "starting_structure": "a calculated one from the Alexandria database"}, "values": {"log_moment_slope_with_log_volume": -0.06, "hydrostatic_bulk_modulus_GPa": 134}, "ground_state": {"method": "r²SCAN", "program": "dft", "energy_above_hull_meV_per_atom": 44, "magnetic_order": "ferromagnetic", "kind_of_order_is_decided_in_this_method": false}, "notes_on_the_results": {"notes": ["With 2% less and more volume (steps of 0.02 in ln V), and the shape and atoms relaxed, in the same magnetic order, the pressure changes by +2.83 and −2.53 GPa, which is a bulk modulus of 134 GPa. Each 1% of volume changes a by 0.30% and c by 0.39%.", "The integral of the spin density's size, which is 0.09 μB per atom, changes by +0.02% when squeezed and by −0.21% when stretched, so d ln m/d ln V is −0.06. The net moment doesn't change.", "The remaining notes are on the crystal's structure and ground state.", "The magnetic order is undecided, since the lowest states are too close to rank with confidence.", "The ground state's Fermi level lies about 0.2 eV below a gap of about 2.9 eV, with 1 hole between them for every 15 atoms. The crystal's carriers and moments are those of holes in its anions' p bands. A functional without exact exchange spreads such holes too far, and so can a hybrid on the same symmetric structure. A real crystal would probably trap them, on single anions or in bonds between two, and not be a magnetic metal."]}, "run_times": {"this_property": ["r²SCAN relaxation in a fixed cell, 5 runs (15 atoms, 525 k-points, spin-polarised): from 16 s (2 steps) to 2.6 min (5 steps) on 16 vCPUs, summing to 4.0 min."]}}